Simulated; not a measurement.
{"formula": "CsNiRuBr6", "space_group": "P312", "property": "Bader charges", "method": {"name": "r²SCAN+U+rVV10 (U = 2.4 eV on Ni), with Bader's analysis of the density", "program": "our DFT code", "known_error": "In our tests on over 100 crystals, our DFT code's and VASP's mean charges of an element differed by 0.01 e in the median, and by about 0.3 e at most, in perchlorates, where our DFT code's match a calculation with all the electrons."}, "notes": ["A Bader charge is not an oxidation state: in a salt it's usually smaller, and in an alloy it also counts how the atoms share the space.", "Our own script averages the atoms' charges, and gives any maximum of the density on a bond between two like atoms of a non-metal or metalloid to those atoms.", "The remaining notes are on the crystal's structure and ground state.", "r²SCAN+U+rVV10 can choose the wrong magnetic order, or give one to a crystal that really has none."], "caution": "The crystal's structure or ground state is in some doubt; see the notes after the results.", "structure": {"cell": {"a": 6.507, "c": 8.192}, "sites": [["Cs", "1a", 0, 0, 0], ["Ni", "1d", "1/3", "2/3", 0.5], ["Ru", "1f", "2/3", "1/3", 0.5], ["Br", "6l", 0.3652, 0.0047, 0.3243]], "relaxed_in": "r²SCAN+U+rVV10 (U = 2.4 eV on Ni)", "starting_structure": "a calculated one from the Alexandria database"}, "values": {"mean_charges_e": {"Cs": 0.87, "Ni": 1.02, "Ru": 0.95, "Br": -0.47}, "mean_basin_volumes_Å3": {"Cs": 39.4, "Ni": 11.1, "Ru": 14.7, "Br": 34.0}}, "ground_state": {"method": "r²SCAN+U+rVV10", "program": "our DFT code", "energy_above_hull_meV_per_atom": 70, "magnetic_order": "antiferromagnetic"}, "notes_on_the_results": {"notes": ["The basins leave out 10% of the cell, where the density is under 0.001 electrons per bohr³.", "The remaining notes are on the crystal's structure and ground state.", "In its magnetic order, a distortion strains the crystal by up to 0.4% and shifts atoms by up to 0.03 Å, which is averaged out in the structure that is given.", "The crystal has moments on Ru, which has no U, and in our tests on such compounds the gap in r²SCAN+U+rVV10 was typically a third of HSE06's.", "The ground state leaves out spin–orbit coupling, which is strong on Ru, and can change or remove the moments, and with them the order and any gap."]}, "run_times": {"this_property": ["Our DFT code, r²SCAN+U+rVV10 single point with Bader charges (18 atoms, 72 k-points, spin-polarised): 2.2 min on 16 vCPUs (Intel Xeon)."]}}